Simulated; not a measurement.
{"material": "amorphous SiO₂/largely crystalline HfO₂ with an oxide layer of 50% Pm and 50% Zr, at 3.6×10¹⁴ cations/cm²", "family": "thinner and thicker dipole layers between amorphous silica and largely crystalline hafnia", "design": {"dopant": "Pm", "codopant": "Zr", "share": 50, "cations": 4}, "added_cations_1e14_per_cm2": {"Pm": 1.81, "Zr": 1.81}, "method": "Learned potentials made this structure. NEP89 quenched the two films, and PET-MAD relaxed them, and then, with every mass set to 25 u, melted the middle of the stack at 5000 K, held it at 3200 K for 4.5 ps, cooled it to 1400 K in 9 ps and then to 100 K, and relaxed it. r²SCAN in our DFT code at 500 eV (PAW, Γ point, dipole correction) then relaxed it for up to 12 steps, towards 0.12 eV/Å. Atoms tagged 0 stayed where the potentials put them, and those tagged 2 moved as one body. The undoped stacks' and crystalline oxides' values were calculated beforehand in our DFT code, with the same PAW files. A threshold shift is the vacuum step of a blank, which is the same stack with a layer of HfO₂, less this stack's. The learned potential is poor for open 4f shells, so it melted La in place of Pm, and only the DFT relaxation tells the two apart. There Pm is trivalent, with its 4f electrons held in the core, so their levels are left out of the gap. The blank's layer has as many cations as this one. What HSE06 adds to the blank is taken from a blank with eight. No cell was tested for whether bonds still join the silica to the hafnia.", "check_against_measurements": "At this dose the method failed its check. With La, Al and Y, mean shifts from the blank were 0.165 V off, where predicting no shift gives 0.166, though the three came out in the measured order. From the stack with no layer, which wasn't the check's zero, they were 0.05 V off. The measured values were interpolated or scaled from other doses, and the other elements and quantities are unchecked at this one. No measured shift was compared for Pm. No measured shift was compared for Zr.", "limits": "There is no silicon channel, gate metal or fixed charge, and the layer was put at the interface by hand. The potentials have no explicit long-range electrostatics. PET-MAD's energies favour large dipoles more than r²SCAN's do, so it probably exaggerates differences between layers. The slab's free faces can set its gap. The melt's height is fixed by an assumed volume for each oxide, which the added thickness mostly repeats.", "note": "This is one small glass. Its step scatters from glass to glass by 0.6 to 1.2 V, depending on the layer, so only the mean of many is a prediction. A state's shares are as our DFT code divides it among the atoms, and another division would give other shares.", "caution": "Some of these results are doubtful; see the notes after them.", "zero_of_the_shifts": "The blank only adds HfO₂ to HfO₂, which should shift nothing, yet its vacuum step lies 0.21 ± 0.05 V from that of the stack with no layer, for an unknown cause. So the zero of these shifts is unsure by about that much, and those from the blank were mostly more negative than the measured ones.", "threshold_shift_of_all_cells_V": {"mean": -0.258, "standard_error": 0.069, "cells": 127, "mean_from_the_stack_with_no_layer": -0.045}, "r2SCAN": {"vacuum_step_hafnia_less_silica_eV": -1.905, "slab_gap_eV": 3.952, "highest_filled_state_shares": {"Si": 0.02, "O": 0.96, "Hf": 0.01, "Pm": 0.01, "Zr": 0.0}, "lowest_empty_state_shares": {"Si": 0.0, "O": 0.4, "Hf": 0.58, "Pm": 0.0, "Zr": 0.02}, "threshold_shift_V": 0.098, "largest_force_left_eV_per_angstrom": 0.039, "dopants": {"Pm": {"effective_coordination_number": 4.66, "oxygen_bond_angstrom": 2.314, "share_of_its_oxygens_on_Si": 0.62, "share_of_its_oxygens_on_Hf": 0.62}, "Zr": {"effective_coordination_number": 4.24, "oxygen_bond_angstrom": 2.014, "share_of_its_oxygens_on_Si": 0.38, "share_of_its_oxygens_on_Hf": 0.5}}, "Si_O_Si_bridges": 42, "oxygens_on_one_Si": 12, "O_O_bonds": 0}, "structure_from_the_learned_potentials": {"cell_angstrom": [10.5, 10.5, 28.0], "elements": "Si O O Si O O Si O O O O O O O O O O O Si Si O Si O O O O Si Si O O Si O O Si Si O Si O Si Si O O O O Si Si O O O O O O O Si Si O O O Si Si Si O O Si O O O Si O O O Si O Hf Hf O Hf O O O Hf O O Hf O O O O O O Hf Hf Hf O O O O Hf O Hf Hf O O Hf Hf O O Hf O Hf Hf O Hf O Hf O Hf O O O O O Hf O O Hf O O O Hf O O O O O O O O O O O Hf O Hf O O Pm O Pm O Zr O O O Zr", "tags": "11011001011100100110111101100100010001010000011110010010001101101000101011122212211221222112121122221112122112222112111122112212112121122122111211111111111", "positions_angstrom": [[6.562, 7.627, 11.782], [3.596, 6.538, 9.934], [6.627, 9.704, 5.477], [1.236, 0.559, 11.47], [9.54, 5.895, 11.004], [6.718, 4.893, 7.671], [4.509, 2.993, 8.384], [5.874, 2.936, 9.241], [7.6, 8.615, 7.769], [2.105, 10.062, 12.462], [3.924, 4.522, 11.814], [6.846, 10.249, 9.9], [5.556, 5.339, 5.334], [1.045, 4.351, 5.994], [4.259, 9.936, 9.998], [8.348, 3.036, 8.334], [1.243, 9.675, 5.608], [7.508, 4.558, 10.309], [0.63, 6.186, 11.052], [0.204, 8.68, 6.384], [5.658, 6.322, 11.653], [7.161, 7.065, 14.703], [0.143, 3.099, 14.229], [0.85, 7.557, 10.212], [4.457, 6.346, 7.453], [10.353, 0.785, 12.245], [4.076, 6.099, 11.447], [7.862, 9.688, 6.554], [9.864, 2.401, 6.297], [1.33, 4.821, 10.437], [4.021, 10.445, 8.494], [7.293, 3.114, 5.886], [2.915, 6.08, 5.361], [0.871, 3.28, 10.003], [3.371, 5.82, 8.516], [4.822, 3.277, 6.805], [7.117, 3.914, 8.915], [1.111, 10.185, 10.1], [1.555, 5.878, 6.25], [8.858, 4.45, 11.185], [3.652, 4.265, 8.934], [3.831, 10.454, 5.373], [1.917, 5.953, 7.831], [3.85, 1.557, 8.583], [6.113, 4.17, 6.332], [5.567, 10.281, 10.935], [7.258, 7.696, 10.314], [5.676, 7.368, 15.155], [5.791, 9.056, 11.988], [1.891, 1.73, 6.226], [5.171, 9.845, 7.512], [1.663, 2.07, 10.799], [8.015, 0.734, 7.042], [0.844, 2.901, 6.731], [9.592, 8.93, 15.329], [9.223, 9.119, 5.876], [2.683, 10.059, 7.658], [0.941, 3.118, 8.344], [0.264, 8.938, 9.58], [7.712, 8.949, 9.401], [2.395, 0.167, 6.171], [0.947, 6.482, 12.621], [7.627, 5.513, 15.072], [8.362, 2.306, 6.863], [0.206, 8.289, 14.401], [4.749, 7.971, 5.454], [0.517, 7.113, 5.993], [4.431, 6.442, 5.839], [9.216, 9.221, 9.913], [0.293, 8.938, 7.991], [9.827, 3.262, 10.58], [5.069, 9.499, 5.913], [0.19, 7.388, 18.955], [6.299, 2.264, 18.534], [2.029, 8.229, 13.323], [3.664, 9.17, 20.847], [4.782, 7.422, 21.136], [6.146, 0.419, 22.608], [0.114, 5.505, 16.6], [3.663, 5.676, 20.847], [4.779, 0.421, 21.133], [2.974, 2.135, 13.393], [2.962, 7.952, 15.026], [7.445, 9.164, 22.236], [3.664, 2.173, 20.845], [5.377, 5.486, 16.881], [8.914, 5.668, 20.847], [6.191, 2.165, 20.65], [8.589, 0.415, 22.658], [5.875, 3.226, 14.049], [6.493, 5.769, 18.584], [2.196, 9.169, 22.24], [0.933, 5.537, 18.322], [3.34, 3.923, 22.659], [2.238, 3.684, 18.432], [5.254, 2.644, 16.858], [8.589, 3.913, 22.657], [4.779, 3.924, 21.133], [8.594, 7.417, 22.664], [7.442, 2.164, 22.234], [1.868, 2.379, 14.989], [7.567, 7.438, 18.334], [5.424, 1.201, 11.686], [2.194, 2.171, 22.235], [4.097, 7.445, 16.498], [0.898, 3.922, 22.609], [8.916, 9.164, 20.847], [0.858, 9.24, 18.503], [4.997, 3.925, 19.077], [10.033, 7.416, 21.139], [10.029, 3.916, 21.134], [0.945, 9.16, 20.656], [7.444, 5.666, 22.236], [10.279, 3.891, 19.033], [6.439, 9.035, 18.552], [3.346, 7.424, 22.666], [3.61, 0.023, 17.517], [2.854, 6.044, 17.521], [0.306, 1.877, 16.71], [5.006, 0.532, 18.979], [6.192, 9.163, 20.652], [6.152, 7.417, 22.61], [3.778, 4.212, 17.306], [2.598, 8.771, 17.596], [6.148, 3.92, 22.608], [2.194, 5.672, 22.239], [10.089, 9.363, 16.866], [0.941, 2.165, 20.651], [7.352, 3.953, 18.002], [9.096, 0.834, 16.847], [6.192, 5.667, 20.651], [2.87, 1.003, 16.06], [0.942, 5.665, 20.654], [2.822, 3.934, 15.598], [10.079, 0.472, 18.92], [3.34, 0.423, 22.658], [8.913, 2.164, 20.844], [5.099, 7.402, 18.977], [0.902, 7.416, 22.615], [0.898, 0.421, 22.609], [8.09, 2.34, 15.837], [0.926, 2.203, 18.597], [5.151, 9.191, 17.024], [10.03, 0.416, 21.134], [7.431, 0.488, 18.033], [7.481, 7.37, 13.11], [8.863, 1.873, 13.332], [8.334, 7.925, 15.468], [10.108, 5.399, 14.44], [9.014, 10.439, 14.997], [4.564, 2.816, 12.598], [2.127, 0.508, 18.769], [8.585, 4.128, 12.723], [3.38, 7.198, 12.372], [6.72, 3.785, 15.743]]}, "structure_after_r2SCAN": {"cell_angstrom": [10.5, 10.5, 28.0], "elements": "Si O O Si O O Si O O O O O O O O O O O Si Si O Si O O O O Si Si O O Si O O Si Si O Si O Si Si O O O O Si Si O O O O O O O Si Si O O O Si Si Si O O Si O O O Si O O O Si O Hf Hf O Hf O O O Hf O O Hf O O O O O O Hf Hf Hf O O O O Hf O Hf Hf O O Hf Hf O O Hf O Hf Hf O Hf O Hf O Hf O O O O O Hf O O Hf O O O Hf O O O O O O O O O O O Hf O Hf O O Pm O Pm O Zr O O O Zr", "tags": "11011001011100100110111101100100010001010000011110010010001101101000101011122212211221222112121122221112122112222112111122112212112121122122111211111111111", "positions_angstrom": [[6.527, 7.746, 11.766], [3.653, 6.601, 9.888], [6.627, 9.704, 5.477], [1.164, 0.723, 11.405], [9.527, 6.073, 10.738], [6.718, 4.893, 7.671], [4.509, 2.993, 8.384], [5.872, 2.944, 9.248], [7.6, 8.615, 7.769], [2.058, 10.209, 12.345], [3.882, 4.627, 11.737], [6.825, 10.291, 9.839], [5.556, 5.339, 5.334], [1.045, 4.351, 5.994], [4.244, 9.95, 10.002], [8.348, 3.036, 8.334], [1.243, 9.675, 5.608], [7.462, 4.625, 10.288], [0.611, 6.322, 10.979], [0.204, 8.68, 6.384], [5.595, 6.455, 11.796], [7.147, 7.408, 14.602], [0.179, 3.495, 14.054], [0.939, 7.749, 10.273], [4.457, 6.346, 7.453], [10.303, 0.966, 12.2], [4.042, 6.205, 11.429], [7.862, 9.688, 6.554], [9.864, 2.401, 6.297], [1.329, 4.957, 10.379], [4.021, 10.445, 8.494], [7.293, 3.114, 5.886], [2.915, 6.08, 5.361], [0.86, 3.406, 9.978], [3.371, 5.82, 8.516], [4.822, 3.277, 6.805], [7.117, 3.914, 8.915], [0.976, 10.389, 10.016], [1.555, 5.878, 6.25], [8.848, 4.661, 11.098], [3.652, 4.265, 8.934], [3.831, 10.454, 5.373], [1.917, 5.953, 7.831], [3.85, 1.557, 8.583], [6.113, 4.17, 6.332], [5.563, 10.361, 10.892], [7.134, 7.73, 10.265], [5.637, 7.711, 14.956], [5.792, 9.184, 11.988], [1.891, 1.73, 6.226], [5.171, 9.845, 7.512], [1.652, 2.22, 10.786], [8.015, 0.734, 7.042], [0.844, 2.901, 6.731], [9.532, 9.29, 15.14], [9.223, 9.119, 5.876], [2.683, 10.059, 7.658], [0.941, 3.118, 8.344], [0.237, 9.047, 9.57], [7.676, 8.967, 9.382], [2.395, 0.167, 6.171], [0.8, 6.57, 12.578], [7.639, 5.877, 15.012], [8.362, 2.306, 6.863], [0.081, 8.529, 14.222], [4.749, 7.971, 5.454], [0.517, 7.113, 5.993], [4.431, 6.442, 5.839], [9.176, 9.192, 9.926], [0.293, 8.938, 7.991], [9.817, 3.427, 10.585], [5.069, 9.499, 5.913], [0.16, 7.79, 18.746], [6.288, 2.65, 18.338], [1.926, 8.398, 13.189], [3.639, 9.582, 20.634], [4.757, 7.833, 20.922], [6.122, 0.83, 22.395], [0.112, 5.858, 16.4], [3.638, 6.087, 20.634], [4.754, 0.832, 20.92], [2.978, 2.286, 13.274], [2.892, 8.269, 14.873], [7.42, 9.576, 22.023], [3.639, 2.584, 20.632], [5.354, 5.867, 16.684], [8.89, 6.079, 20.634], [6.166, 2.576, 20.436], [8.564, 0.826, 22.445], [5.918, 3.452, 13.85], [6.473, 6.148, 18.369], [2.172, 9.58, 22.027], [0.909, 5.93, 18.104], [3.315, 4.334, 22.446], [2.22, 4.061, 18.212], [5.248, 3.013, 16.663], [8.564, 4.325, 22.444], [4.754, 4.335, 20.92], [8.569, 7.828, 22.451], [7.417, 2.576, 22.021], [1.887, 2.755, 14.818], [7.527, 7.828, 18.13], [5.427, 1.3, 11.594], [2.169, 2.582, 22.022], [4.079, 7.811, 16.319], [0.873, 4.333, 22.396], [8.891, 9.576, 20.634], [0.838, 9.629, 18.296], [4.98, 4.331, 18.868], [10.008, 7.828, 20.926], [10.004, 4.328, 20.921], [0.92, 9.571, 20.443], [7.419, 6.077, 22.023], [10.257, 4.284, 18.826], [6.412, 9.431, 18.333], [3.321, 7.835, 22.453], [3.582, 0.399, 17.348], [2.833, 6.412, 17.323], [0.284, 2.262, 16.496], [4.988, 0.924, 18.786], [6.168, 9.574, 20.439], [6.127, 7.828, 22.396], [3.763, 4.596, 17.104], [2.571, 9.152, 17.422], [6.123, 4.331, 22.394], [2.169, 6.083, 22.026], [10.088, 9.749, 16.648], [0.916, 2.576, 20.438], [7.338, 4.32, 17.814], [9.094, 1.202, 16.654], [6.167, 6.078, 20.438], [2.829, 1.382, 15.919], [0.917, 6.076, 20.44], [2.905, 4.287, 15.359], [10.045, 0.877, 18.702], [3.315, 0.834, 22.445], [8.889, 2.575, 20.63], [5.068, 7.799, 18.759], [0.878, 7.827, 22.402], [0.873, 0.832, 22.396], [8.117, 2.713, 15.605], [0.905, 2.602, 18.383], [5.12, 9.578, 16.818], [10.005, 0.827, 20.921], [7.407, 0.887, 17.82], [7.562, 7.567, 13.015], [8.973, 2.248, 13.27], [8.21, 8.387, 15.37], [9.983, 5.687, 14.283], [9.016, 10.822, 14.786], [4.576, 2.933, 12.464], [2.1, 0.904, 18.588], [8.588, 4.462, 12.661], [3.232, 7.274, 12.288], [6.697, 4.106, 15.528]]}, "notes_on_the_results": {"known_limit": "Where our DFT code holds a lanthanide's 4f shell in the core, it uses pslibrary's PAW files with an added f projector. That projector was set by agreement with VASP, so a repeat in VASP isn't wholly independent. "}, "run_times": ["melt and quench of 2 cells with the learned potential PET-MAD, 64 runs (155 atoms): 2,363 to 4,359 s each on 4 vCPUs (AMD EPYC, Intel Xeon).", "r²SCAN relaxation in our DFT code, 127 runs (155 atoms): 109 to 729 s each on 16 vCPUs (AMD EPYC, Intel Xeon).", "HSE06 single point in our DFT code, 4 runs (155 atoms): 402 to 594 s each on 16 vCPUs (AMD EPYC)."]}